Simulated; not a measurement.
{"formula": "Cu2FeSbO6", "space_group": "P1", "property": "magnetic ground state among collinear orders", "method": {"name": "r²SCAN+U (U = 2.5 eV on Fe)", "program": "dft", "known_error": "On oxides and halides with a U in our tests, it told rightly whether a magnet has a net moment or is an antiferromagnet in 158 of 184, missed measured ordered moments by 0.3 μB on average, and gave an order to 10 of 11 that really have none. Its competing phases and elements may have used one too. Put on one zero, their energies agreed within 0.13 meV per atom in nine of ten, but about one magnetic run in fifty ended in another state."}, "notes": ["The moments are spins alone, and a site's is that within a sphere whose radius is about 0.4 of its atom's shortest bond.", "A label such as Cu1 counts that element's sites, in the structure's order.", "The values with spin–orbit coupling rest on a further run, with no atom moved and the spins started along c. All the others leave it out.", "r²SCAN binds monovalent Cu in oxides too weakly against divalent Cu and the metal, by about 0.1 eV for each Cu atom in our test against measurement. So it makes Cu₂O unstable against CuO and Cu, though the real one is stable."], "caution": "Some of these results are doubtful; see the notes after them.", "values": {"magnetic_order": "antiferromagnetic", "kind_of_order_is_decided_in_this_method": true, "net_moment_μB_per_formula_unit": 0.0, "site_moments_μB": {"Cu1": [0.65, -0.65], "Cu2": [0.65, -0.65], "Fe": [3.93, -3.93], "O5": [0.12, -0.12], "O4": [0.15, -0.15], "O2": [0.07, -0.07], "O1": [0.21, -0.21], "O3": [0.03, -0.03], "O6": [0.12, -0.12]}, "with_spin_orbit": {"sizes_of_spin_moments_μB": {"Cu": 0.65, "Fe": 3.93, "O": {"from": 0.03, "to": 0.21}}}, "without_it_on_the_same_k_points": {"sizes_of_spin_moments_μB": {"Cu": 0.65, "Fe": 3.93, "O": {"from": 0.03, "to": 0.21}}}, "list_of_orders_from_another_structure_or_filling": [{"order": "Cu opposed to Fe (spins opposed in all of the Cu–Fe pairs at 2.84 Å, all at 3.03 Å, all at 3.46 Å and none of the Cu–Cu pairs at 3.81 Å)", "energy_meV_per_magnetic_atom": -1.5}, {"order": "parallel spins", "energy_meV_per_magnetic_atom": 0}, {"order": "the ground state's order (spins opposed in none of the Cu–Fe pairs at 2.84 Å, 1/3 at 3.03 Å, 2/3 at 3.46 Å and 1/3 of the Cu–Cu pairs at 3.81 Å)", "energy_meV_per_magnetic_atom": 9.6}]}, "structure": {"cell": {"a": 5.097, "b": 5.168, "c": 5.404, "alpha": 88.09, "beta": 62.31, "gamma": 60.48}, "sites": [["Cu", "1a", 0, 0, 0], ["Cu", "1a", 0.0161, 0.4887, 0.481], ["Fe", "1a", 0.5815, 0.2097, 0.6137], ["Sb", "1a", 0.605, 0.6977, 0.0927], ["O", "1a", 0.0987, 0.5807, 0.788], ["O", "1a", 0.116, 0.7985, 0.2981], ["O", "1a", 0.4602, 0.9393, 0.8294], ["O", "1a", 0.5337, 0.0653, 0.2826], ["O", "1a", 0.7669, 0.4369, 0.3246], ["O", "1a", 0.7759, 0.3124, 0.8121]], "relaxed_in": "r²SCAN+U (U = 2.5 eV on Fe)", "starting_structure": "a calculated one from the Alexandria database"}, "ground_state": {"method": "r²SCAN+U", "program": "dft", "energy_above_hull_meV_per_atom": 88}, "notes_on_the_results": {"notes": ["By their coarse meshes of k-points, the list's energies can be several meV off.", "The runs in the list of orders had another structure, spin state or filling of the orbitals than the ground state, so their energies don't measure the coupling of its spins.", "The crystal's relaxation began in space group R3 with 10 atoms in the primitive cell, and didn't keep that symmetry.", "Spins are parallel out to 3.02 Å, and opposed in all of the Cu2–Fe pairs at 3.14 Å and in all of the Cu1–Fe pairs at 3.40 Å. The spins form (0 1 −1) layers 1.5 to 2.2 Å apart, two up and two down.", "This is the lowest state found from 22 collinear starts. The list's distances and energies, per Cu or Fe atom, are from rougher runs with fewer k-points, on the structure to which parallel spins first relaxed. With the two compared states relaxed and with the full k-points, this state lies 24 meV per Cu or Fe atom below parallel spins. The order that is lowest in the list was relaxed too, and ended clearly higher. The list leaves out further states, from +15.2 up.", "This order ends lower than in the list, after a relaxation that strains the crystal by up to 3.8% and shifts atoms by up to 0.14 Å.", "Parallel spins gain 50 meV per Cu or Fe atom on leaving the crystal's symmetry, under which the electrons share a degenerate level's orbitals equally. That comes from filling some of those orbitals rather than others, together with the distortion, and mostly from the filling if the atoms hardly move. The comparison of the orders allows for it.", "The crystal has moments on Cu, which has no U, and in our tests on such compounds the gap in r²SCAN+U was typically a third of HSE06's."]}}